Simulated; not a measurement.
{"formula": "Eu3Fe5O12", "space_group": "Ia-3d", "property": "a calculation that gave no result", "of": "relaxed structure and ground state", "method": {"name": "r²SCAN", "program": "VASP 6.6.1", "in_general": "The crystal is relaxed with density functional theory in VASP, a plane-wave PAW code, using r²SCAN, a meta-GGA functional, with spin. DFT starts from a learned potential's guess (PET-MAD or PET-OMat) where that lies near the starting structure, and from the starting structure too where the guess goes far. A few collinear magnetic orders are tried wherever a moment survives, and the relaxation keeps the starting symmetry unless such an order lowers it. All this is at 0 K, for perfectly ordered crystals, without zero-point energy, spin–orbit coupling, a Hubbard U or long-range dispersion forces. VASP gives the energies, forces and stresses, and our own optimiser moves the atoms and the cell, with the stress corrected for the finite cutoff."}, "notes": ["Its times may leave out other runs that it had begun."], "structure": {"relaxed_in": null, "starting_structure": "a measured one from the Crystallography Open Database", "before_relaxation": {"space_group": "Ia-3d", "cell": {"a": 12.497}, "sites": [["Eu", "24c", 0.125, 0, 0.25], ["Fe", "16a", 0, 0, 0], ["Fe", "24d", 0.375, 0, 0.25], ["O", "96h", 0.0278, 0.0555, 0.6485]]}}, "notes_on_the_results": {"notes": ["It was stopped before it finished."]}, "run_times": {"this_calculation": ["The learned potential PET-OMat, first guess at the structure, which DFT may not use (80 atoms): 8 s on 4 vCPUs (AMD EPYC).", "VASP, r²SCAN single point (80 atoms, 2×2×2 k-mesh, spin-polarised, light settings): 1.9 h on 16 vCPUs (Intel Xeon).", "The learned potential PET-OMat, finite-difference Hessian to precondition DFT's relaxation (80 atoms): 12 s on 4 vCPUs (Intel Xeon).", "VASP, r²SCAN relaxation, unfinished (80 atoms, 3×3×3 k-mesh, spin-polarised): 10 h on 32 vCPUs (AMD EPYC).", "Together these used 350 vCPU-hours."]}}